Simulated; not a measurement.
{"formula": "Sr3Fe2CmO8", "space_group": "Amm2", "property": "refractive index and optical absorption", "method": {"name": "r²SCAN+U by independent particles, moved to HSE06's gap, without excitons, local fields, phonons or spin–orbit coupling", "program": "dft", "known_error": "We have no test on magnets, and in our tests on 54 other crystals with direct gaps over 1.2 eV, it missed the refractive index measured below the gap by 3% on average."}, "notes": ["HSE06 can hold up moments and open a false gap in a compound that is really a metal, as many with one d electron or a mixed valence are.", "The onsets share the error of HSE06's gap. We have no test on such magnets, and in our tests on four magnetic dioxides of actinides HSE06 missed the measured gap by 0.3 eV on average.", "The remaining notes are on the crystal's structure and ground state.", "Nearly all the compounds of Cm from which the hull is built are copies of like elements' compounds, so a missing competing phase is likelier than usual.", "In our tests on oxides, the gap in r²SCAN with a U missed measured ones by 0.5 eV on average, and was about as often too wide as too narrow.", "r²SCAN+U can choose the wrong magnetic order, or give one to a crystal that really has none."], "caution": "Some of these results are doubtful; see the notes after them.", "structure": {"cell": {"a": 5.406, "b": 5.396, "c": 12.675}, "sites": [["Sr", "2a", 0, 0, 0], ["Sr", "2a", 0, 0, 0.2911], ["Sr", "2b", 0.5, 0, 0.5], ["Fe", "2a", 0, 0, 0.6421], ["Fe", "2b", 0.5, 0, 0.1487], ["Cm", "2b", 0.5, 0, 0.786], ["O", "2a", 0, 0, 0.4875], ["O", "2a", 0, 0, 0.8045], ["O", "2b", 0.5, 0, 0.3099], ["O", "2b", 0.5, 0, 0.9641], ["O", "8f", 0.2586, 0.2519, 0.6481]], "relaxed_in": "r²SCAN+U (U = 2.5 eV on Fe)", "starting_structure": "a guess, made by putting other elements into another crystal's structure, with its cell estimated from like compounds, by learned potentials and a fit to DFT's volumes"}, "values": {"refractive_index_at_long_wavelengths": 2.8, "electronic_permittivity": 7.99, "refractive_index_at_589_nm": 1.51, "refractive_index_at_589_nm_by_polarisation": {"along a": 1.07, "along b": 1.04, "along c": 2.42}, "birefringence_at_long_wavelengths": 0.89, "birefringence_at_589_nm": 1.383, "abbe_number": null, "onset_of_direct_absorption_at_1_per_μm_eV": 1.18, "onset_above_band_gap_eV": 0.17, "onset_of_direct_absorption_at_10_per_μm_eV": 1.27, "direct_absorption_at_589_nm_per_μm": 25, "efficiency_of_an_ideal_solar_cell_0.5_μm_thick_by_direct_absorption_percent": 26.8}, "ground_state": {"method": "r²SCAN+U", "program": "dft", "energy_above_hull_meV_per_atom": 18, "magnetic_order": "antiferromagnetic", "kind_of_order_is_decided_in_this_method": false}, "notes_on_the_results": {"notes": ["Every transition is moved up by 0.67 eV, which makes the least direct gap 1.18 eV, as in HSE06. The band gap in HSE06 is 1.01 eV, and without phonons nothing is absorbed between the two.", "The transition across r²SCAN+U's least direct gap is weak: its Kane energy 2|p|²/m is 0.85 eV, as a mean over polarisations (2.5 along a, 0.00 along b and 0.00 along c). No transition at that point up to 3.0 eV higher has a mean Kane energy of 1 eV. But absorption is strong just above that gap, so the transition across the least direct gap doesn't describe the edge.", "Some polarisation reaches 1 per μm at 1.18 eV, and at 2.20 eV all of them do, a spread of 1.02 eV. By axis, it is first reached at 1.18 eV along a, 1.19 eV along b and 2.20 eV along c.", "Up to 8 eV, the mean ε₂, smoothed by 0.1 eV, has peaks of 12 at 1.4 eV, 3.2 at 3.7 eV and 3.8 at 7.5 eV.", "Light of 589 nm lies above the direct gap, so the index there is the real part of a complex one, which we haven't tested and which can change fast with the wavelength. The mean index doesn't rise from 656 nm to 486, where it is 2.33 and 1.80, so it has no Abbe number.", "The mean indices, the absorption, its onsets and the efficiency are from n and k averaged over the three principal polarisations, whose permittivities are the eigenvalues of the complex tensor. The electronic permittivity is the mean of those eigenvalues in the static limit, and so needn't be the mean index squared. At 589 nm the three polarisations have indices of 1.04, 1.07 and 2.42, and coefficients 4πk/λ of 37, 37 and 0.60 per μm. Where the polarisations differ much, a real film or powder can be far from their mean, depending on its grains' size and orientation. Strong transitions at lower photon energies push at least one polarisation's ε₁ near or below zero there. Local fields and those transitions' lifetimes would move and weaken that resonance, so the values at this wavelength are only rough.", "Sunlight (AM1.5G) offers 47.8 mA/cm² above the band gap of 1.01 eV, of which a film 500 nm thick on a mirror, with no reflection at its front, absorbs 40.9 by direct transitions. With only the radiative loss of a perfect absorber with that gap, a film's efficiency would be 26.8%. That is as uncertain as the absorption near the edge.", "The shift exceeds the gap that it corrects, so the strength of the absorption near the edge is uncertain. Where that absorption is strong, the index is uncertain too, even at long wavelengths. In a magnet one shift for all transitions is crude, and those within an ion's own shell, which colour many such crystals, are missing. If p, d or f levels of Cm form a band edge, spin–orbit coupling mixes them, which can brighten a weak or forbidden transition, though not one that parity forbids, and can shrink the spread between polarisations. r²SCAN+U misplaces the f levels of Cm, so the transitions from or to them are unreliable.", "The remaining notes are on the crystal's structure and ground state.", "The magnetic order is undecided, since the lowest states are too close to rank with confidence."]}, "run_times": {"this_property": ["HSE06 single point with band energies (28 atoms, 18 k-points, bands at 8 k-points, spin-polarised): 10 min on 16 vCPUs (Intel Xeon).", "r²SCAN+U single point with independent-particle optics, 2 runs (28 atoms, 100 k-points, spin-polarised): 1.9 min (1 k-point for the optics, 110 empty bands) and 52 min (155 empty bands, k·p interpolation between the k-points) on 16 vCPUs (Intel Xeon).", "Together these used 17 vCPU-hours."]}}